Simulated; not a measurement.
{"formula": "CaAg4Si2", "space_group": "Cmmm", "property": "optical response and colour of a metal", "method": {"name": "r²SCAN", "program": "dft", "known_error": "In our tests on 21 metals, its reflectance near 633 nm missed the measured one by 4 percentage points in the median, but by 19 to 28 in copper, TiN and AuAl₂, and in an earlier test by 38 in VN."}, "notes": ["The spectrum is that of independent particles, without local fields or spin–orbit coupling. The free electrons' damping isn't calculated, but taken as 0.1 eV. The transitions between bands are smeared by 0.1 eV, and their lifetimes, which would smooth peaks and dips, are left out.", "A reflectance is a flat surface's at normal incidence, and the colour is that of its mirror reflection in daylight. They and ε are means over polarisations. The film is free-standing and has that mean ε, and the sunlight is AM1.5G. The sphere is far smaller than the wavelength, and a value for a range is a mean over photon energy.", "r²SCAN puts the filled d bands of Ag too high, so any transitions from them begin too low, in a true metal by some tenths of an eV.", "The lowest plasmon is taken as the first energy at which ε₁ rises through zero with an ε₂ under 2, or under 5 if that zero is sharp. The strongest peak of energy loss can lie far higher. Over 8 eV ε₁ often grazes zero, so the plasmon can be many eV wide, and another zero could have counted. Its energy hasn't been tested against measurement."], "values": {"unscreened_plasma_energy_of_free_electrons_eV": 6.07, "least_unscreened_plasma_energy_over_polarisations_eV": 5.59, "polarisation_of_plasmon_and_onset": "along b", "lowest_plasmon_eV": 11.23, "interband_onset_eV": null, "reflectance_percent": {"450 nm": 49, "550 nm": 52, "633 nm": 56, "650 nm": 56}, "permittivity_at_633_nm": {"ε1": -5.5, "ε2": 11}, "interband_ε2": {"0.5 eV": 25, "0.75 eV": 24, "1 eV": 18, "1.25 eV": 15, "1.5 eV": 13, "2 eV": 11, "3 eV": 7.9, "5 eV": 6.4}, "plasmonic_quality_−ε1/ε2_at_633_nm": 0.5, "colour_CIELAB": {"L*": 78, "a*": 1, "b*": 4, "C*": 4}, "sunlight_absorbed_by_an_opaque_piece_percent": 36, "daylight_through_a_10_nm_film_percent": 39, "width_of_hyperbolic_range_eV": 0.0, "absorption_of_a_small_sphere_in_water_um2_per_um3": {"400 to 700 nm": 24, "700 to 1350 nm": 7.5}, "mean_interband_ε2_from_800_to_2500_nm": 19}, "structure": {"cell": {"a": 4.275, "b": 14.21, "c": 4.277}, "sites": [["Ca", "2a", 0, 0, 0], ["Ag", "4i", 0, 0.3212, 0], ["Ag", "4j", 0, 0.1793, 0.5], ["Si", "4j", 0, 0.419, 0.5]], "relaxed_in": "r²SCAN", "starting_structure": "a calculated one from the Alexandria database"}, "ground_state": {"method": "r²SCAN", "program": "dft", "energy_above_hull_meV_per_atom": 31, "magnetic_order": "none"}, "notes_on_the_results": {"notes": ["The free electrons' plasma energy is 6.07 eV (5.7 along a, 6.9 along b and 5.6 along c). The plasmon is given for light polarised along b, where the crystal conducts best. With the transitions between bands, the lowest plasmon lies at 11.23 eV, where that polarisation's ε₁ rises through zero and ε₂, with the free electrons' part, is 1.4.", "Up to 8 eV, the mean ε₂ of the transitions between bands has a local peak of 8.7 at 4.2 eV. For light polarised along b, the ε₂ of the transitions between bands is already over 1 at 0.3 eV, the lowest energy that is looked at, so no onset is given. A clear window, in which it stays under 1 just above the plasmon, is looked for only where the plasmon lies under 5 eV.", "At 633 nm, by axis, ε is −1.7 + 12i along a, −15 + 11i along b and 0.12 + 11i along c. Depending on the polarisation, it reflects 48% along a, 76% along b and 43% along c, a contrast of 33 points.", "The absorption of a small sphere of it in water has no strong, clear peak between 0.5 and 5 eV, but rises to 82 μm² per μm³ by 5 eV. The sphere's plasmon needs ε₁ near −3.5 and a small ε₂.", "From 2.79 eV to 4.41 eV, ε₁ is negative for one polarisation and positive for another, and that is the widest of several such stretches. But to count as hyperbolic it has to be larger in size than ε₂ in both, and no such range is 0.05 eV wide. Within that stretch it comes nearest at 4.06 eV, where ε is 3.6 + 10i along a, −2.2 + 6.5i along b and 0.26 + 9.1i along c."]}, "run_times": {"this_property": ["r²SCAN single point with independent-particle optics (7 atoms, 450 k-points, 225-point k-mesh for the optics, 93 bands, k·p interpolation between the k-points): 83 s on 4 vCPUs (Intel Xeon)."]}}